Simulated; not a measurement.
{"formula": "AuOF", "space_group": "R-3", "property": "point defect", "of": {"defect": "interstitial Li"}, "method": {"name": "r²SCAN supercell at one k-point, searched from several starting structures in PBEsol, corrected for its size, and set against HSE06's band edges", "program": "VASP 6.6.1, with our DFT code for the band edges and the permittivity, and pydefect 0.10.1 for the correction"}, "notes": ["Charges from +1 to −1 were calculated, in a supercell of 72 atoms whose images lie 11.3 Å apart. There, at one mean-value k-point, away from Γ, VASP relaxed seven defect structures with PBEsol, and then, with r²SCAN, the best at each charge that the defect held. A relaxation stops, often at its first step in the second functional, once it is predicted to gain under 4 meV more in the first or 8 meV in the second, and that gain is counted. One that runs out of steps may have up to 50 meV left. The size correction (after Kumagai and Oba) uses a static permittivity of 4.9 to 5.1 by axis.", "Only its likeliest places were calculated, so a lower one may have been missed. Only the nearest neighbours are listed, so longer bonds may be left out. HSE06 often makes so wide a gap too narrow, by a few tenths of an eV or, in the widest, by over 2 eV, so levels may lie further from one edge or both than is given, and one just inside the true gap may be missed. The edges' error also passes into the formation energies of charged states, and of those with a shallow or localised carrier.", "The remaining notes are on the crystal's structure and ground state.", "In our tests on compounds of Rh, Ir, Pd, Pt or Au with oxygen or a halogen, the gap in r²SCAN was typically 30 to 50% narrower than HSE06's, which may itself be too wide."], "caution": "Some of these results are doubtful; see the notes after them.", "structure": {"cell": {"a": 13.35, "c": 6.239}, "sites": [["Au", "18f", 0.0537, 0.4658, 0.1795], ["O", "18f", 0.0054, 0.5837, 0.1201], ["F", "18f", 0.0725, 0.2136, 0.7899]], "relaxed_in": "r²SCAN", "starting_structure": "a guess, made by putting other elements into another crystal's structure, and relaxing or resizing it with learned potentials"}, "values": {"host_band_gap_eV": 3.23, "stable_charges": [1, 0], "further_charges_may_be_stable": true, "transition_levels": [{"charges": "+1/0", "above_valence_band_eV": null, "below_conduction_band_eV": null}], "formation_energy_with_fermi_level_at_valence_band_top_eV": {"+1": -0.89, "0": null}, "formation_energy_with_fermi_level_in_mid_gap_eV": 0.73, "growth_for_these_energies": {"chemical_potentials_from_elements_at_0_K_eV": {"Li": -5.28}, "in_equilibrium_with": ["elemental Au", "solid Au₃F₈ from the Materials Project", "solid LiAuF₄ from the Materials Project"]}, "unpaired_electrons": {"+1": 0, "0": 1}}, "ground_state": {"method": "r²SCAN", "program": "our DFT code", "energy_above_hull_meV_per_atom": 0, "magnetic_order": "none"}, "notes_on_the_results": {"notes": ["Aligned by the mean electrostatic potential, HSE06's valence-band top lies 0.87 eV below r²SCAN's, and its conduction-band bottom 0.53 eV above r²SCAN's, whose gap is 1.83 eV with the supercell's settings. These values leave out spin–orbit coupling, which narrows the ground state's gap by 0.03 eV. Unless it is said below, a deep level stays put while those edges move, so its depth changes by that edge's shift.", "It isn't known whether the defect can turn negative.", "At a charge of +1, it has 3 F at 1.91 to 1.98 Å. At a charge of 0 the defect has the localised electron. 40% of its orbital is on one Au, with 29% in all on three O and 7% on one F nearby. The Au's 3 bonds to O, of 1.98 to 2.02 Å, lengthen by between 0.08 and 0.11 Å, and its bond to F, of 1.99 Å, lengthens by 0.11 Å.", "By these energies the crystal can't form from F₂ and O₂ at 1000 K and 1 bar (−1.09 eV for F and −1.10 eV for O), so the growth that needs the least of those gases is taken, whether or not it is the best. From its element at 0 K, whatever else that would form, it costs 5.28 eV less.", "The following capture's numbers are only for information, and aren't settled, since the energy of one of its two charges isn't. At a charge of 0 the defect can capture a hole from the valence-band top, which frees 2.32 eV. The atoms then move, by 2.6 amu^½ Å in mass-weighted distance, and give 0.39 eV to phonons, so the emission peaks at 1.92 eV. Of that relaxation, 0.07 eV is the correction for the cell's size, mostly for the ions' polarisation beyond it. The motion and its forces are only those within the cell. By the forces that set off that motion, the phonons' mean energy is 52 meV, and so the Huang–Rhys factor is 7.6. That makes the band 0.34 eV wide at half its height in the cold, and 0.38 eV at 300 K. The two states' parabolas cross 2.4 eV up, which is the classical barrier to capture without light. Any error in HSE06's gap passes into these energies.", "At a charge of 0 the electron is loosely trapped. In our tests such ones came out up to 1.1 eV deeper than in HSE06, so that charge's energy and levels aren't settled.", "These numbers aren't settled, and are only for information. With the Fermi level at the valence-band top, the formation energy came out at 1.43 eV at a charge of 0. A localised carrier's energy is from an orbital of the distorted cell without it, and moves with its band edge from r²SCAN to HSE06. Counted from the valence-band top, the runs put the level (+1/0) at 2.32 eV.", "With the Fermi level less than 0.89 eV above the valence-band top its energy is below zero, so it would form until it had pushed the Fermi level back."], "on_the_method": {"known_error": "This sort of defect wasn't checked systematically, but donors' levels deeper than 0.1 eV were 0.4 eV from measured ones on average, and anion vacancies' 0.6 eV; formation energies were 0.5 eV off for Schottky and Frenkel pairs, nearly all in halides, and a like calculation of neutral oxygen vacancies was 0.8 eV off."}}, "run_times": {"this_property": ["Our DFT code, r²SCAN single point (18 atoms, 32 k-points): 9 s on 4 vCPUs (AMD EPYC).", "Our DFT code, HSE06 single point with band energies (18 atoms, 32 k-points, bands at 2 k-points): 71 s on 16 vCPUs (AMD EPYC).", "Our DFT code, r²SCAN single point with band energies (18 atoms, 80 k-points, bands at 4 k-points): 12 s on 4 vCPUs (AMD EPYC).", "Our DFT code, r²SCAN DFPT Γ-point phonons, permittivity and Born charges with their ground state (18 atoms, 54 k-points, further k-points of its own for the field's response): 44 s on 16 vCPUs (AMD EPYC).", "pydefect, finite-size charge corrections, 15 runs: 2 to 3 s each on 4 vCPUs (AMD EPYC), summing to 37 s.", "Its runs, timed or not, include those on the perfect crystal, and any on an element, but not those behind its hull of competing phases."]}}